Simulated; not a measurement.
{"formula": "Ba2Ca(BO3)2", "space_group": "C2/m", "property": "point defect", "of": {"defect": "La on Ba's site"}, "method": {"name": "DD-RSH-CAM supercell at one k-point, with the atoms held where r²SCAN left them after a search in PBEsol, and corrected for its size", "program": "VASP 6.6.1, with our DFT code for the band gap and the permittivities, and pydefect 0.10.1 for the correction", "known_error": "Seventeen donors' levels were 0.19 eV from measured ones on average, but the six deeper than 0.1 eV were 0.4 off and the worst 1.7."}, "notes": ["Charges from +1 to −3 were calculated, in a supercell of 66 atoms whose images lie 9.7 Å apart. There, at one mean-value k-point, away from Γ, VASP relaxed 20 defect structures with PBEsol, and then, with r²SCAN, the best at each charge that the defect held. A relaxation stops, often at its first step in the second functional, once it is predicted to gain under 4 meV more in the first or 8 meV in the second, and that gain is counted. One that runs out of steps may have up to 50 meV left. The size correction (after Kumagai and Oba) uses a static permittivity of 10.9 to 13.0 by axis.", "VASP then ran DD-RSH-CAM on six of the defect's structures and on the perfect cell, with the atoms held. Those are the states that were stable in r²SCAN or might become so, with any other spin that lay lowest in PBEsol but that neither of the two could hold, and the hybrid hasn't tested any other charge. The valence-band top is the perfect cell's highest level, moved by r²SCAN's step from its k-point to the true top, and the gap of 7.8 eV is DD-RSH-CAM's by our DFT code. DD-RSH-CAM's share of exact exchange falls from 100% at short range to 31% at long range, which is the inverse of the crystal's electronic permittivity, and is half way between at 0.3 Å.", "Where La has a partly filled d or f shell, its levels are less sure, since its structures and spins come from semilocal functionals, and a hybrid too can misplace such a shell.", "This La has its usual valence at a charge of +1, so at −2 the last electrons may be trapped on the host's atoms beside it. Only the nearest neighbours are listed, so longer bonds may be left out.", "In our tests on nine oxides of Zn, Cd or main-group metals, DD-RSH-CAM's gap was always wider than the measured one, by 0.7 eV on average. So this gap may be too wide, and levels may lie nearer one edge or both than is given.", "The remaining notes are on the crystal's structure and ground state.", "The gap in r²SCAN is typically 20 to 30% too narrow, by our tests."], "caution": "Some of these results are doubtful; see the notes after them.", "structure": {"cell": {"a": 9.674, "b": 5.446, "c": 6.64, "beta": 119.52}, "sites": [["Ba", "4i", 0.2115, 0, 0.6843], ["Ca", "2a", 0, 0, 0], ["B", "4i", 0.4371, 0, 0.2449], ["O", "4i", 0.2771, 0, 0.1763], ["O", "8j", 0.0176, 0.2805, 0.2733]], "relaxed_in": "r²SCAN", "starting_structure": "a measured one from the Crystallography Open Database"}, "values": {"host_band_gap_eV": 7.82, "stable_charges": null, "transition_levels": [{"charges": "+1/0", "above_valence_band_eV": null, "below_conduction_band_eV": null}, {"charges": "0/-2", "above_valence_band_eV": null, "below_conduction_band_eV": null}]}, "ground_state": {"method": "r²SCAN", "program": "our DFT code", "energy_above_hull_meV_per_atom": 0, "magnetic_order": "none"}, "notes_on_the_results": {"notes": ["The study in r²SCAN has these doubts. At a charge of 0 the electron settles on La, whose empty 4f levels r²SCAN puts too low, so that charge's energy and levels aren't settled. At a charge of −2 the electron settles on La, whose empty 4f levels r²SCAN puts too low, so that charge's energy and levels aren't settled. The closed shell at a charge of −1 came out unstable beside a stable open one, from whose structure it wasn't started. So a lower form or spin of it may have been missed, and its energy and levels aren't settled. Whether a charge more negative than 0 is stable isn't known, since that turns on an energy that this method can't give. The hybrid ran only on its structures, so a level beside a charge of 0, −1 and −2 isn't settled here either.", "As the Fermi level rises through the gap, the defect's charge seems to go from +1 to 0, then −2. (+1/0) isn't settled, and came out 6.60 eV above the valence-band top and 1.21 eV below the conduction-band bottom. (0/−2) isn't settled, and came out 6.89 eV above the valence-band top and 0.92 eV below the conduction-band bottom. It takes more than one electron at once (negative U), and there the charge −1 lies 0.11 eV higher.", "Counting from the valence-band top, the study from r²SCAN's energies, in HSE06's gap of 5.9 eV, has (+1/0) at 4.23 eV; (0/−2) unsettled at 5.80 eV. That puts (+1/0) 1.67 eV below HSE06's conduction-band bottom. That study's energy at a charge of 0 isn't plain r²SCAN's, whose self-interaction tends to spread a carrier. The trapped electron's energy is taken from its orbital, as calculated in the same structure without that carrier. Not all of that study's levels are settled.", "At a charge of +1, it has 9 O at 2.61 to 2.70 Å and 4 B at 3.07 to 3.18 Å, where Ba had 9 O at 2.77 to 3.01 Å and 4 B at 3.19 to 3.26 Å. At a charge of 0, with one unpaired electron and 56% of the atoms' spin on one La, it has 9 O at 2.60 to 2.94 Å and 4 B at 2.96 to 3.16 Å, where Ba had 9 O at 2.77 to 3.01 Å and 4 B at 3.19 to 3.26 Å. At a charge of −2, with one unpaired electron and 44% of the atoms' spin on one La, it has 9 O at 2.40 to 2.78 Å and 4 B at 2.83 to 3.17 Å, where Ba had 9 O at 2.77 to 3.01 Å and 4 B at 3.19 to 3.26 Å (of which 2 O are now 4.54 Å away), and lies 0.9 Å off the site, and 2 O atoms have moved 0.9 Å away from the defect's site.", "With self-interaction taken out, the study in r²SCAN traps an electron 1.67 eV from the conduction-band bottom, at a charge of 0. Methods can differ by half an eV or more on such a carrier, even on one structure."]}, "run_times": {"this_property": ["Our DFT code, r²SCAN DFPT permittivity and Born charges with their ground state (11 atoms, 60 k-points, further k-points of its own for the field's response): 9 s on 16 vCPUs (AMD EPYC).", "Our DFT code, RPA@r²SCAN dielectric matrix at one q-point with its ground state (11 atoms, 4 k-points, 635 empty bands, 150 eV screening cutoff): 15 s on 16 vCPUs (AMD EPYC).", "Our DFT code, DD-RSH-CAM single point (11 atoms, 36 k-points): 24 s on 16 vCPUs (AMD EPYC).", "Our DFT code, r²SCAN single point (11 atoms, 60 k-points): 13 s on 4 vCPUs (AMD EPYC).", "Our DFT code, HSE06 single point (11 atoms, 36 k-points): 19 s on 16 vCPUs (AMD EPYC).", "Our DFT code, r²SCAN single point with band energies (11 atoms, 135 k-points, bands at 4 k-points): 17 s on 4 vCPUs (AMD EPYC).", "Our DFT code, r²SCAN DFPT Γ-point phonons, permittivity and Born charges with their ground state (11 atoms, 60 k-points, further k-points of its own for the field's response): 18 s on 16 vCPUs (AMD EPYC).", "pydefect, finite-size charge corrections, 31 runs: 2 to 4 s each on 4 vCPUs (AMD EPYC), summing to 95 s.", "Its runs, timed or not, include those on the perfect crystal, and the semilocal search for the defect's structures."]}}